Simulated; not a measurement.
{"step": "Al(CH3CH(CH2)CH3)3* + ZrCp2Cl2* → Al(CH3CH(CH2)CH3)3Cl* + ZrCp2Cl*", "abbreviations": {"CH3CH(CH2)CH3": "isobutyl, C4H9", "Cp": "cyclopentadienyl, C5H5"}, "face": "D0₂₃-ZrAl₃(110)", "about": "Part of a network of reactions for the thermal atomic layer deposition of ZrAl3 on itself. The slab was cut from the crystal at rev-vdW-DF2's lattice (a = 4.007, c = 17.296 Å), and is 8.6 Å thick, with its lowest 57% of atoms held and Al outermost. In rev-vdW-DF2 it had the lowest surface energy of 26 endings of 5 low-index faces that aren't polar, each in its smallest cell, at chemical potentials midway between those of the film's equilibria with its two neighbouring solids. In rev-vdW-DF2's tests of this slab with Cl, CO and an adatom, a finer k-mesh than the energies' moved an energy of adsorption by up to 0.03 eV (1.9%), a wider cell (where the site was the same) by 0.01 eV (0.7%), and more held layers by 0.05 eV (3.6%), where the percentages are of those energies' mean size. The film is taken to be this form of the crystal, though it may grow in another, or be amorphous.", "method": "Plane-wave PAW DFT in our DFT code. rev-vdW-DF2 made the structures and vibrations, from starts that learned potentials proposed, and r²SCAN+rVV10, optB88-vdW and RPBE are single points on those structures. optB88-vdW is close kin to rev-vdW-DF2, so their agreement shows little, and RPBE has no dispersion, so it binds large fragments too weakly. A star marks what is adsorbed. Each fragment is alone in its cell on a clean face, where a film that grows is crowded and rough. Energies are electronic, with no zero-point energy unless they say so. The slab is Al110Zr30, with its lowest 80 atoms held, in a cell of 2.45 nm² by 30 Å, with a dipole correction. Its k-mesh is 2×2 shifted for structures and 2×2 shifted for energies, which are extrapolated from a Gaussian smearing of 0.2 eV. Each energy had a search for lower electronic states. rev-vdW-DF2's also tested for a magnet, and the other methods have spin only where it found one. Wavenumbers are with the slab held still, so by the reduced mass the stretch of a bond to one of its atoms is too low, by up to about half where that atom is much the lighter. Reactants and products are each at their lowest found, and apart, from runs that aren't among those timed here. For a metal complex that any cycle doses, a whole silane, H2, O2, O3 and N2O, that is only among the forms in which it lands from the gas. Atoms count as bonded within 1.22 times the sum of their covalent radii plus 0.1 Å, and hollows of different stacking aren't told apart.", "search": "The learned potential PET-MAD began 36 scans and 80 guesses with the bonds half made, and refined the lowest. Another learned potential climbed from 32 copies of the lowest tops. DFT tried 3 of the lowest paths, and a lower one may exist. Moves between sites and conformers are taken to be faster than the step. One calculator jumped between all these structures, which is the likely cause of any warning on its trajectory's energy.", "known_errors": ["Against 15 barriers of small molecules on Ru, Rh, Ir and NiAl, derived from measurements (three are those of functionals that match molecular beams, one of them RPBE), the mean absolute error was 0.41 eV (46% of the mean size) in rev-vdW-DF2, 0.50 (55%) in r²SCAN+rVV10, 0.35 (39%) in optB88-vdW and 0.16 (18%) in RPBE. On average rev-vdW-DF2 put the 7 from the gas 0.56 eV (77%) too low, the 5 splittings on the surface 0.29 eV (31%) too low and the 3 recombinations 0.28 eV (22%) too high. In rev-vdW-DF2, 29 differences between them of over 0.2 eV (0.87 on average) were 58% off, and 86% had the right sign. So rev-vdW-DF2 missed our pass mark (0.2 eV and 25%, with differences under 50% off and 85% right in sign). RPBE met it. Trends between faces are barely tested. No measured case had a halogen, a precursor or a large ligand, or was on Mo or a silicide.", "In all 26 whole reactions that were checked against tabulated enthalpies (of metal halides, carbonyls and RuO₄), all four methods put the way from the gaseous precursor to the film too far uphill, by a mean 1.6 to 1.9 eV a molecule (47% to 57% of the mean size). Their spread doesn't show this error, and how it's shared among the steps is unknown.", "A random 162 steps were searched again on PET-MAD alone, about three times as hard and from another seed. In rev-vdW-DF2 its top was over 0.1 eV lower (about 14% of a typical barrier) in 24, and that much higher in 11. Only 10 of the lower ones were converged saddles that lead to the products, and those were at most 0.5 eV lower.", "As a test of the program alone, VASP made r²SCAN+rVV10 single points on the same structures for 1099 steps of smaller fragments without spin. Its barriers differed from our DFT code's by a mean 0.004 eV (0.6% of their mean size), and by at most 0.03."], "outcome": "The top is a saddle that was converged on DFT's forces, with a negative curvature along its mode. DFT relaxations from its two sides gave the structures before and after it. Those could stop at 0.05 eV/Å, so either may be a shelf and no true minimum.", "rates": {"about": "By transition-state theory, at kT/h over the highest in free energy of the top and the two sides, with no tunnelling, diffusion or count of equivalent paths. Where two fragments meet, a constant is per site, and is to be multiplied by both coverages. The adsorbate's atoms vibrate harmonically on a rigid slab, with imaginary modes and those under 50 cm⁻¹ raised to that, which understates the entropy of what is loosely bound.", "°C": [200, 300, 400]}, "in_rev-vdW-DF2": {"apart": {"ZrCp2Cl2*": "Cl to 1 Al (×2)", "Al(CH3CH(CH2)CH3)3Cl*": "C to 1 Al; Cl to 1 Al", "ZrCp2Cl*": "Zr to 1 Al; Cl to 1 Al"}, "along_the_path": {"before": {"eV_against_the_top_on_the_structures_mesh": -1.16, "parting_Zr41–Cl62_Å": 2.42, "forming_Al1–Cl62_Å": 5.82, "bonded": "Cl to 1 Al"}, "top": {"eV_against_the_top_on_the_structures_mesh": 0.0, "parting_Zr41–Cl62_Å": 3.61, "forming_Al1–Cl62_Å": 2.28, "bonded": "Cl to 1 Al"}, "after": {"eV_against_the_top_on_the_structures_mesh": -0.42, "parting_Zr41–Cl62_Å": 5.12, "forming_Al1–Cl62_Å": 2.22, "bonded": "Cl to 1 Al"}}, "at_the_top": {"bonds_to_the_slab_Å": {"Cl63–Al(s)": [2.5]}, "own_bonds_Å": {"Al1–C2": 2.02, "C2–C5": 1.54, "C5–C7": 1.53, "C5–C11": 1.53, "Al1–C15": 2.05, "C15–C18": 1.53, "C18–C20": 1.53, "C18–C24": 1.53, "Al1–C28": 2.02, "C28–C31": 1.54, "C31–C33": 1.53, "C31–C37": 1.53, "Zr41–C42": 2.54, "Zr41–C44": 2.49, "C42–C44": 1.42, "Zr41–C46": 2.46, "C44–C46": 1.42, "Zr41–C48": 2.46, "C46–C48": 1.43, "Zr41–C50": 2.53, "C42–C50": 1.41, "C48–C50": 1.42, "Zr41–C52": 2.5, "Zr41–C54": 2.49, "C52–C54": 1.42, "Zr41–C56": 2.5, "C54–C56": 1.43, "Zr41–C58": 2.49, "C56–C58": 1.42, "Zr41–C60": 2.49, "C52–C60": 1.42, "C58–C60": 1.43, "Al1–Cl62": 2.28, "Zr41–Cl63": 2.55}, "bader_charge_e": -0.8, "bader_charges_e": {"Al1": 2.29, "C2": -0.6, "C5": 0.07, "C7": 0.0, "C11": 0.02, "C15": -0.63, "C18": 0.09, "C20": 0.02, "C24": 0.02, "C28": -0.61, "C31": 0.08, "C33": 0.03, "C37": 0.01, "Zr41": 1.85, "C42": -0.14, "C44": -0.16, "C46": -0.15, "C48": -0.17, "C50": -0.13, "C52": -0.14, "C54": -0.16, "C56": -0.15, "C58": -0.15, "C60": -0.14, "Cl62": -0.83, "Cl63": -0.78}, "work_function_eV": {"clean": 4.21, "with_it": 3.85}, "moment_of_the_cell_μB": 0.62, "largest_move_of_a_slab_atom_Å": 0.12, "wavenumbers_cm-1": "77i 28 36 40 42 51 56 58 62 65 69 72 77 80 87 93 95 100 104 115 118 132 140 148 151 161 163 184 194 210 218 226 240 252 254 265 273 274 280 289 292 307 308 333 337 341 349 354 368 388 392 414 420 454 525 588 591 593 595 601 609 619 649 725 776 780 785 790 792 795 799 808 818 829 830 831 832 876 880 884 887 891 894 903 925 926 935 937 941 944 953 958 967 1001 1002 1004 1009 1016 1025 1031 1055 1057 1059 1061 1120 1121 1122 1122 1138 1145 1148 1166 1180 1185 1188 1248 1250 1260 1277 1285 1298 1298 1316 1327 1334 1341 1344 1345 1350 1356 1359 1359 1367 1367 1368 1382 1420 1421 1422 1424 1426 1429 1429 1430 1433 1436 1443 1445 1446 1450 1452 1456 2675 2703 2707 2780 2808 2869 2888 2894 2895 2901 2904 2925 2933 2933 2949 2951 2957 2970 2970 2981 2985 2987 2989 2992 3006 3021 3026 3123 3131 3131 3140 3142 3146 3147 3153 3157 3175", "structure_Å": "Al1 0.00 0.00 3.58; C2 -1.62 1.08 3.02; H3 -2.07 0.75 2.06; H4 -2.39 0.85 3.80; C5 -1.47 2.61 2.98; H6 -0.86 2.84 2.06; C7 -2.80 3.36 2.83; H8 -3.38 3.32 3.76; H9 -3.43 2.90 2.04; H10 -2.64 4.42 2.59; C11 -0.70 3.21 4.16; H12 -0.59 4.30 4.05; H13 0.30 2.78 4.27; H14 -1.24 3.02 5.11; C15 1.58 0.86 2.60; H16 1.55 0.09 1.78; H17 1.13 1.80 2.22; C18 3.05 1.13 2.98; H19 3.55 1.60 2.10; C20 3.14 2.14 4.13; H21 2.65 1.74 5.03; H22 4.19 2.36 4.37; H23 2.65 3.09 3.86; C24 3.81 -0.15 3.31; H25 4.89 0.06 3.44; H26 3.44 -0.61 4.23; H27 3.72 -0.90 2.50; C28 -0.02 -1.98 3.21; H29 -0.19 -2.03 2.09; H30 -0.93 -2.44 3.63; C31 1.18 -2.89 3.54; H32 2.01 -2.62 2.85; C33 1.70 -2.70 4.97; H34 0.97 -3.07 5.71; H35 1.89 -1.65 5.22; H36 2.63 -3.27 5.13; C37 0.86 -4.37 3.34; H38 0.45 -4.57 2.33; H39 1.74 -5.02 3.49; H40 0.08 -4.69 4.05; Zr41 -3.72 -1.12 4.92; C42 -2.15 -2.76 6.05; H43 -1.09 -2.61 5.93; C44 -2.96 -2.14 7.05; H45 -2.59 -1.50 7.85; C46 -4.30 -2.56 6.84; H47 -5.15 -2.29 7.46; C48 -4.33 -3.38 5.68; H49 -5.21 -3.86 5.25; C50 -2.99 -3.53 5.21; H51 -2.68 -4.09 4.34; C52 -5.92 -0.28 4.09; H53 -6.40 -0.80 3.26; C54 -5.00 0.80 3.97; H55 -4.65 1.23 3.03; C56 -4.60 1.19 5.28; H57 -3.90 1.98 5.53; C58 -5.27 0.35 6.20; H59 -5.18 0.40 7.29; C60 -6.09 -0.55 5.47; H61 -6.74 -1.32 5.89; Cl62 -0.45 0.11 5.81; Cl63 -3.49 -1.91 2.50; Al(s) -3.18 -1.27 0.11"}}, "notes": ["Al(CH3CH(CH2)CH3)3* has no energy, as it relaxed to Al(CH3CH(CH2)CH3)* + 2 CH3CH(CH2)CH3*.", "ZrCp2Cl2* is taken as it lands from the gas, with no full bond from its Zr to the slab. A form with one may be much lower, and may be the one in which it lands on another face."], "run_times": ["a search for a fragment's poses with the learned potential PET-MAD (180 atoms): 4,006 s on 16 vCPUs (Intel Xeon).", "a search for a step's saddles with the learned potential PET-MAD (203 atoms): 13,493 s on 16 vCPUs (Intel Xeon).", "a run of our DFT code that needed more memory, 2 runs (203 atoms): 605 to 891 s each on 16 vCPUs (AMD EPYC).", "rev-vdW-DF2 search for a saddle and its ends in our DFT code, with the learned potential PET-MAD choosing the steps, 2 runs (203 atoms): 3,946 to 7,660 s each on 32 vCPUs (AMD EPYC, Intel Xeon).", "rev-vdW-DF2 relaxation of a slab in our DFT code (140 atoms): 65 s on 16 vCPUs (AMD EPYC).", "rev-vdW-DF2 single point on a slab in our DFT code, with a search for lower electronic states, 3 runs (140 to 203 atoms): 97 to 773 s each on 16 vCPUs (AMD EPYC, Intel Xeon).", "r²SCAN+rVV10 single point on a slab in our DFT code, with a search for lower electronic states, 2 runs (140 to 203 atoms): 175 to 974 s each on 16 vCPUs (AMD EPYC).", "optB88-vdW single point on a slab in our DFT code, with a search for lower electronic states, 2 runs (140 to 203 atoms): 56 to 396 s each on 16 vCPUs (AMD EPYC).", "RPBE single point on a slab in our DFT code, with a search for lower electronic states, 2 runs (140 to 203 atoms): 41 to 289 s each on 16 vCPUs (AMD EPYC).", "searches for saddles and their ends with a learned potential, and not DFT (203 atoms): 38 s on one shared H100.", "rev-vdW-DF2 force constants of an adsorbate by finite differences in our DFT code, 11 runs (203 atoms): 2,195 to 5,347 s each on 16 vCPUs (AMD EPYC, Intel Xeon)."]}